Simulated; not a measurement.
{"formula": "Mn2PdPt9", "space_group": "P4/mmm", "property": "altermagnetism and spin splitting", "method": {"name": "r²SCAN", "program": "dft", "known_error": "Its classing of a given order agreed with a second analysis for all 137 antiferromagnets in our tests, so it is as sure as the calculated order and structure."}, "notes": ["The values leave out spin–orbit coupling.", "The remaining notes are on the crystal's structure and ground state.", "r²SCAN can give a metal moments that are too large, or that the real one lacks, and can choose the wrong order."], "structure": {"cell": {"a": 3.918, "c": 11.751}, "sites": [["Mn", "2g", 0, 0, 0.3328], ["Pd", "1a", 0, 0, 0], ["Pt", "1c", 0.5, 0.5, 0], ["Pt", "2e", 0, 0.5, 0.5], ["Pt", "2h", 0.5, 0.5, 0.3352], ["Pt", "4i", 0, 0.5, 0.1698]], "relaxed_in": "r²SCAN", "starting_structure": "a calculated one from the Alexandria database"}, "values": {"is_altermagnet": false, "largest_spin_moment_within_a_sphere_μB": 4.09}, "ground_state": {"method": "r²SCAN", "program": "dft", "energy_above_hull_meV_per_atom": 0, "magnetic_order": "antiferromagnetic"}, "notes_on_the_results": {"notes": ["In the calculated order, spins are opposed in 1/5 of the Mn–Mn pairs at 3.92 Å and in half at 5.55 Å. The real crystal's pattern can be another.", "It isn't an altermagnet, since an inversion takes one spin's atoms to the other's, which makes the two spins' bands the same at every k-point. None of the orders that were searched is one."]}}